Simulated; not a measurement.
{"formula": "Ta2MnAl3", "space_group": "P6_3/mmc", "property": "magnetic ground state among collinear orders", "method": {"name": "r²SCAN", "program": "dft", "known_error": "On metals of V to Ni other than oxides and halides in our tests, it told rightly whether a magnet has a net moment or is an antiferromagnet in 82 of 96, made strong magnets' net moments 14% too large on average, and gave moments to 13 of 22 that have no magnetic order. Its competing phases and elements may have used any of our builds. Put on one zero, their energies agreed within 0.13 meV per atom in nine of ten, but about one magnetic run in fifty ended in another state."}, "notes": ["The moments are spins alone, and a site's is that within a sphere whose radius is about 0.4 of its atom's shortest bond.", "The values with spin–orbit coupling rest on a further run, with no atom moved and the spins started along c. All the others leave it out.", "Plain r²SCAN's moments in the antiferromagnetic metals that we tested were about right where the measured ones are large, but 1 to 2 μB too high where those are about 2 μB or less. Plain r²SCAN also gives moments, small or large, to many metals that have no magnetic order."], "caution": "Some of these results are doubtful; see the notes after them.", "values": {"magnetic_order": "antiferromagnetic", "kind_of_order_is_decided_in_this_method": true, "net_moment_μB_per_formula_unit": 0.0, "site_moments_μB": {"Mn": [2.97, -2.97]}, "with_spin_orbit": {"sizes_of_spin_moments_μB": {"Mn": 2.96}}, "without_it_on_the_same_k_points": {"sizes_of_spin_moments_μB": {"Mn": 2.97}}, "list_of_orders": [{"order": "the ground state's order (spins opposed in all of the Mn–Mn pairs at 4.04 Å and 2/3 at 5.12 Å)", "energy_meV_per_magnetic_atom": -143}, {"order": "spins opposed in half of the Mn–Mn pairs at 4.04 Å and 2/3 at 5.12 Å", "energy_meV_per_magnetic_atom": -127}, {"order": "spins opposed in all of the Mn–Mn pairs at 4.04 Å and none at 5.12 Å", "energy_meV_per_magnetic_atom": -96}, {"order": "spins opposed in none of the Mn–Mn pairs at 4.04 Å and 2/3 at 5.12 Å", "energy_meV_per_magnetic_atom": -91}, {"order": "parallel spins", "energy_meV_per_magnetic_atom": 0}]}, "structure": {"cell": {"a": 5.084, "c": 8.16}, "sites": [["Ta", "4f", "1/3", "2/3", 0.0605], ["Mn", "2a", 0, 0, 0], ["Al", "6h", 0.8316, 0.6632, 0.25]], "relaxed_in": "r²SCAN", "starting_structure": "a calculated one from the Alexandria database"}, "ground_state": {"method": "r²SCAN", "program": "dft", "energy_above_hull_meV_per_atom": 0}, "notes_on_the_results": {"notes": ["By their coarse meshes of k-points, the list's energies can be several meV off.", "Spins are opposed in all of the Mn–Mn pairs at 4.08 Å and in 2/3 at 5.08 Å. The spins form alternating (102) layers, 3.0 Å apart.", "This is the lowest state found from six collinear starts. The list's distances and energies, per Mn, are from rougher runs with fewer k-points, on the structure relaxed from parallel spins. With the two compared states relaxed and with the full k-points, this state lies 160 meV per Mn below parallel spins. The list leaves out further states, from −16.8 up.", "By our own fit to the orders' energies, the couplings compete. So a non-collinear order, which this search leaves out, is likely to be lower.", "In its magnetic order, a distortion strains the crystal by up to 0.3%, which is averaged out in the structure that is given."]}}